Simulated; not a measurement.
{"formula": "NbRh5Pt6", "space_group": "Immm", "property": "plasma frequency and Fermi velocity", "method": {"name": "r²SCAN", "program": "The DFT code and BoltzTraP2 26.3.1", "known_error": "In our tests on 28 metals, its plasma frequencies missed the measured ones by 13% in the median and were mostly too high, most of all in the magnets Fe and FeSn, at 1.7 and 2.6 times the measured."}, "notes": ["BoltzTraP2 interpolated the bands from 11197 irreducible k-points. The sums over the Fermi surface are at 300 K, without spin–orbit coupling. The plasma frequency is Drude's, unscreened. All electrons are taken to have one mean free path λ, which isn't calculated. Correlations that make electrons heavier are left out."], "values": {"plasma_frequency_eV": 4.24, "rms_fermi_velocity_1e5_m_per_s": 2.88, "resistivity_times_mean_free_path_1e-16_ohm_m2": 8.73, "lowest_plasma_frequency_eV": 3.96, "highest_plasma_frequency_eV": 4.65, "resistivity_times_mean_free_path_along_best_axis_1e-16_ohm_m2": 7.24, "resistivity_times_mean_free_path_along_worst_axis_1e-16_ohm_m2": 10.4}, "structure": {"cell": {"a": 3.88, "b": 7.848, "c": 11.639}, "sites": [["Nb", "2a", 0, 0, 0], ["Rh", "2d", 0.5, 0, 0.5], ["Rh", "4i", 0, 0, 0.3391], ["Rh", "4j", 0.5, 0, 0.1621], ["Pt", "4h", 0, 0.2531, 0.5], ["Pt", "8l", 0, 0.2487, 0.1677]], "relaxed_in": "r²SCAN", "starting_structure": "a calculated one from the Alexandria database"}, "ground_state": {"method": "r²SCAN", "program": "dft", "energy_above_hull_meV_per_atom": 50, "magnetic_order": "none"}, "notes_on_the_results": {"notes": ["The plasma frequency is 4.65 eV along b, 4.08 along a and 3.96 along c, with a root mean square of 4.24. On their own k-mesh, these sums have 1.23 states per eV and atom at the Fermi level.", "The resistivity times λ is 7.24 × 10⁻¹⁶ Ω m² along b, 9.16 along a and 10.4 along c, with a harmonic mean of 8.73."]}, "run_times": {"this_property": ["r²SCAN single point with band energies, 28 runs (12 atoms, 288 k-points): from 14 s (bands at 76 k-points) to 1.8 min (bands at 861 k-points) on 16 vCPUs (Intel Xeon), summing to 32 min.", "BoltzTraP2, band interpolation and Boltzmann transport, 4 runs (12 atoms, 11 bands): from 6 s (192 irreducible k-points) to 21 s (1,319 irreducible k-points) on 4 vCPUs (AMD EPYC), summing to 43 s.", "BoltzTraP2, band interpolation and Boltzmann transport, 2 runs (12 atoms, 11 bands): 60 s (3,789 irreducible k-points) and 6.2 min (11,197 irreducible k-points) on 32 vCPUs.", "Together these used 12 vCPU-hours."]}}